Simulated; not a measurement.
{"formula": "ScMgPd2", "space_group": "Fm-3m", "property": "plasma frequency and Fermi velocity", "method": {"name": "r²SCAN", "program": "The DFT code and BoltzTraP2 26.3.1", "known_error": "In our tests on 28 metals, its plasma frequencies missed the measured ones by 13% in the median and were mostly too high, most of all in the magnets Fe and FeSn, at 1.7 and 2.6 times the measured."}, "notes": ["BoltzTraP2 interpolated the bands from 256 irreducible k-points. The sums over the Fermi surface are at 300 K, without spin–orbit coupling. The plasma frequency is Drude's, unscreened. All electrons are taken to have one mean free path λ, which isn't calculated. Correlations that make electrons heavier are left out."], "structure": {"cell": {"a": 6.461}, "sites": [["Sc", "4a", 0, 0, 0], ["Mg", "4b", 0.5, 0.5, 0.5], ["Pd", "8c", 0.25, 0.25, 0.25]], "relaxed_in": "r²SCAN", "starting_structure": "a calculated one from the Alexandria database"}, "values": {"plasma_frequency_eV": 6.72, "rms_fermi_velocity_1e5_m_per_s": 7.13, "resistivity_times_mean_free_path_1e-16_ohm_m2": 8.16}, "ground_state": {"method": "r²SCAN", "program": "dft", "energy_above_hull_meV_per_atom": 0, "magnetic_order": "none"}, "notes_on_the_results": {"notes": ["On their own k-mesh, these sums have 0.57 states per eV and atom at the Fermi level."]}, "run_times": {"this_property": ["r²SCAN single point with band energies, 5 runs (4 atoms, 9×9×9 k-mesh): from 6 s (bands at 47 k-points) to 10 s (bands at 320 k-points) on 4 vCPUs (AMD EPYC), summing to 39 s.", "BoltzTraP2, band interpolation and Boltzmann transport, 3 runs (4 atoms, 4 bands): from 9 s (256 irreducible k-points) to 11 s (120 irreducible k-points) on 4 vCPUs (AMD EPYC), summing to 31 s.", "Together these used 4.7 vCPU-minutes."]}}